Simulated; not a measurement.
{"formula": "Cu10Te4S13", "space_group": "Cm", "property": "orbital make-up of the electronic states", "method": {"name": "r²SCAN, with Löwdin's projections of the states", "program": "our DFT code", "known_error": "In our tests on 61 crystals, our DFT code and VASP agreed within 0.05 eV on a centre and 1 point on a share nine times in ten, but another choice of orbitals often changes a share by 10 to 60% of itself, and typically moves a centre by 0.1 eV, or by 0.3 for an early metal's d and 0.7 for a metal's p."}, "notes": ["Our DFT code projects the states on free atoms' orbitals, made orthogonal by Löwdin's method, and our own script averages over energy, so counts and shares are approximate.", "A shell's centre is the mean energy of the middle 80% of its filled states, over all its element's atoms, and its marks are the means around their 10% and 90% points. Its count includes its share of the bonds, so a formally empty shell has one too.", "Energies are from the valence-band top, and states are counted down to −12 eV, or −17 for Te 5s, Te 5p and S 3p. A shell may have gaps between its marks, so its centre is a mean and needn't be a level. Weight in a distant band can pull a mark far out, and the centre too.", "The shares of the highest filled and the lowest empty state are means over any states that are degenerate with them. Those within 0.3 eV can differ, since a flatter band nearby can outweigh that state.", "The rest of the states lies in shells that aren't named, such as most elements' outer s, or in no orbital, as between the atoms. Most metals' empty p shells aren't projected on, so their neighbours' counts and shares take in part of that weight.", "These states are calculated without spin–orbit coupling, which would split Te 5p.", "The remaining notes are on the crystal's structure and ground state.", "r²SCAN puts Cu's and Ag's filled d levels too high, so such a compound's gap is typically 0.6 to 1.1 eV too narrow, and can close."], "structure": {"cell": {"a": 10.142, "b": 14.619, "c": 8.914, "beta": 124.49}, "sites": [["Cu", "2a", 0, 0, 0], ["Cu", "2a", 0.4311, 0, 0.9897], ["Cu", "4b", 0.0952, 0.3742, 0.7456], ["Cu", "4b", 0.2147, 0.2545, 0.4976], ["Cu", "4b", 0.3305, 0.1098, 0.2265], ["Cu", "4b", 0.3356, 0.3747, 0.2451], ["Te", "2a", 0.2112, 0, 0.5283], ["Te", "2a", 0.6991, 0, 0.4696], ["Te", "4b", 0.4698, 0.2646, 0.9831], ["S", "2a", 0.2286, 0, 0.02], ["S", "2a", 0.7419, 0, 0.7711], ["S", "2a", 0.9631, 0, 0.2229], ["S", "4b", 0.0781, 0.3867, 0.9921], ["S", "4b", 0.1995, 0.2363, 0.7438], ["S", "4b", 0.3419, 0.1263, 0.4807], ["S", "4b", 0.3693, 0.3747, 0.5203], ["S", "4b", 0.453, 0.2401, 0.2453]], "relaxed_in": "r²SCAN", "starting_structure": "a calculated one from the Open Quantum Materials Database"}, "values": {"filled_shells": {"Cu 3d": {"electrons_per_atom": 9.7, "centre_eV": -2.12, "lower_mark_eV": -4.1, "upper_mark_eV": -0.9}, "Te 5s": {"electrons_per_atom": 1.8, "centre_eV": -12.53, "lower_mark_eV": -15.8, "upper_mark_eV": -6.3}, "Te 5p": {"electrons_per_atom": 3.3, "centre_eV": null, "lower_mark_eV": null, "upper_mark_eV": -1.5}, "S 3p": {"electrons_per_atom": 4.7, "centre_eV": -4.03, "lower_mark_eV": -6.4, "upper_mark_eV": -0.8}}, "shares_within_0.3_eV_of_the_valence_band_top_percent": {"Cu 3d": 50, "S 3p": 43, "Te 5p": 3, "the rest": 4}, "shares_within_0.3_eV_of_the_conduction_band_bottom_percent": {"Te 5p": 43, "S 3p": 30, "Cu 3d": 10, "Te 5s": 1, "the rest": 17}, "shares_of_the_highest_filled_state_percent": {"Cu 3d": 48, "S 3p": 44, "Te 5p": 3, "the rest": 5}, "shares_of_the_lowest_empty_state_percent": {"Te 5p": 47, "S 3p": 29, "Cu 3d": 7, "the rest": 16}}, "ground_state": {"method": "r²SCAN", "program": "our DFT code", "energy_above_hull_meV_per_atom": 19, "magnetic_order": "none"}, "notes_on_the_results": {"notes": ["Part of Te 5p lies far down, among the s bands, which pull its lower mark down to −11.1 eV, and can pull its centre too, which comes out at −5.19 eV, so neither is given as a value."]}, "run_times": {"this_property": ["Our DFT code, r²SCAN single point with density of states (27 atoms, 4×4×4 k-mesh, 8×8×8 k-mesh for the density of states): 3.7 min on 16 vCPUs (AMD EPYC)."]}}